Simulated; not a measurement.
{"formula": "Ba(OCN)I", "space_group": "Pnma", "property": "Seebeck coefficient against doping and temperature", "of": {"carriers": "holes"}, "method": {"name": "Boltzmann equation at a constant relaxation time, on HSE06's bands with spin–orbit coupling, as our own script fitted them to its levels and r²SCAN's", "program": "The DFT code and BoltzTraP2 26.3.1", "known_error": "In our only tests with gaps over 1 eV in r²SCAN, on three oxides and TiCoSb, whose gaps reach 2.2 eV, it fell short of all 14 measured coefficients, typically by a third."}, "notes": ["BoltzTraP2 interpolated the bands from 66 k-points that symmetry leaves distinct, and misses further points near the edges by about 3 meV.", "Each mass is that of one parabolic band with as many holes and the same conductivity or Seebeck coefficient.", "The values without an axis are for grains of all orientations side by side.", "While one sign of carrier conducts, the coefficient depends on how the relaxation time changes with energy, and not on its length. The second set of values has scattering in proportion to the density of states, which in doped crystals missed measurements by more, nearly always falling short, and sometimes had the wrong sign.", "The highest power factor is sought among the dopings of 10¹⁷ to 10²¹ per cm³ that give the coefficient the carriers' own sign, and leave the Fermi level within 0.5 eV of the gap.", "Doping only moves the Fermi level in the static crystal's bands, which is crude at 10²¹ per cm³. Phonon drag and polarons are left out, and whether the crystal can be so doped or so heated isn't calculated.", "The remaining notes are on the crystal's structure and ground state.", "The gap in r²SCAN is typically 20 to 30% too narrow, by our tests.", "With spin–orbit coupling a gap in r²SCAN is usually too narrow, so it needn't be nearer the real one than the gap without."], "structure": {"cell": {"a": 8.58, "b": 4.652, "c": 11.952}, "sites": [["Ba", "4c", 0.2375, 0.25, 0.1517], ["C", "4c", 0.1174, 0.25, 0.4489], ["O", "4c", 0.069, 0.25, 0.3538], ["N", "4c", 0.1627, 0.25, 0.5427], ["I", "4c", 0.0904, 0.25, 0.8567]], "relaxed_in": "r²SCAN", "starting_structure": "a calculated one from the Open Quantum Materials Database"}, "values": {"net_doping_per_cm3": [1e+18, 1e+19, 1e+20, 1e+21], "seebeck_coefficient_microvolt_per_K": {"300 K": [622, 424, 233, 62], "600 K": [696, 497, 300, 109], "900 K": [736, 538, 340, 147]}, "seebeck_coefficient_with_scattering_by_density_of_states_microvolt_per_K": {"300 K": [545, 349, 168, 41], "600 K": [647, 449, 254, 76], "900 K": [695, 496, 299, 108]}, "seebeck_coefficient_by_axis_microvolt_per_K": {"a": {"300 K": [595, 397, 204, 25], "600 K": [672, 474, 278, 104], "900 K": [735, 536, 340, 164]}, "b": {"300 K": [628, 430, 239, 68], "600 K": [700, 502, 305, 112], "900 K": [738, 540, 342, 146]}, "c": {"300 K": [612, 414, 223, 45], "600 K": [682, 484, 286, 95], "900 K": [727, 528, 331, 141]}}, "conductivity_over_relaxation_time_1e18_per_ohm_m_s": {"300 K": [0.012, 0.12, 1.2, 8.5], "600 K": [0.0088, 0.088, 0.86, 6.7], "900 K": [0.0066, 0.066, 0.64, 5.3]}, "conductivity_over_relaxation_time_by_axis_1e18_per_ohm_m_s": {"a": {"300 K": [0.0038, 0.038, 0.34, 1.6], "600 K": [0.0021, 0.021, 0.2, 1.3], "900 K": [0.0015, 0.015, 0.15, 1.2]}, "b": {"300 K": [0.027, 0.27, 2.6, 20], "600 K": [0.02, 0.2, 2.0, 16], "900 K": [0.015, 0.15, 1.5, 13]}, "c": {"300 K": [0.006, 0.059, 0.56, 3.6], "600 K": [0.0039, 0.038, 0.37, 2.6], "900 K": [0.0027, 0.027, 0.27, 2.1]}}, "fermi_level_below_the_valence_band_top_eV": {"300 K": [-0.12, -0.06, 0.0, 0.11], "600 K": [-0.31, -0.19, -0.07, 0.09], "900 K": [-0.52, -0.34, -0.16, 0.05]}, "conductivity_mass_in_electron_masses": {"300 K": [2.3, 2.3, 2.4, 3.3], "600 K": [3.2, 3.2, 3.3, 4.2], "900 K": [4.3, 4.3, 4.4, 5.3]}, "seebeck_mass_in_electron_masses": {"300 K": [2.7, 2.7, 2.7, 2.1], "600 K": [2.4, 2.4, 2.4, 2.0], "900 K": [2.2, 2.2, 2.2, 2.0]}, "highest_power_factor_over_relaxation_time_1e10_W_per_m_K2_s": {"300 K": 7.3, "600 K": 11, "900 K": 12}, "doping_at_that_power_factor_per_cm3": {"300 K": 2e+20, "600 K": 4e+20, "900 K": 6e+20}, "seebeck_coefficient_at_that_power_factor_microvolt_per_K": {"300 K": 166, "600 K": 187, "900 K": 187}, "gap_of_these_bands_eV": 5.34}, "ground_state": {"method": "r²SCAN", "program": "dft", "energy_above_hull_meV_per_atom": 45, "magnetic_order": "none"}, "notes_on_the_results": {"notes": ["The bands are r²SCAN's, corrected by a fit to HSE06's own levels at 48 k-points. Near the edges the fit misses a point that is left out of it by about 14 meV, on average.", "The bands have a gap of 5.34 eV, against a gap of 4.80 eV in r²SCAN with spin–orbit coupling.", "Within 0.3 eV of their top, the valence bands have maxima at Γ (one valley), at the zone-boundary point k = (0.5, 0, 0.5) (one valley, 0.06 eV lower) and at a point near k = (0, 0, 0.19) (2 valleys, 0.23 eV lower). Here k is in the reciprocal axes of the conventional cell. Near the conduction band's bottom the fit misses one of HSE06's own levels by 64 meV. Valleys with a barrier of under 15 meV between them count as one."]}, "run_times": {"this_property": ["r²SCAN+SOC single point with band energies, 4 runs (20 atoms, 24 k-points): from 21 s (bands at 26 k-points) to 48 s (bands at 50 k-points) on 16 vCPUs, summing to 2.0 min.", "Gaussian-process model of a hybrid's correction to the bands, 4 runs: 1 to 3 s each on 4 vCPUs (Intel Xeon), summing to 8 s.", "HSE06+SOC single point with band energies, 4 runs (20 atoms, 8 k-points, light settings): from 1.8 min (bands at 9 k-points) to 4.6 min (bands at 12 k-points) on 32 vCPUs (Intel Xeon), summing to 12 min.", "BoltzTraP2, band interpolation and Boltzmann transport (20 atoms, 20 bands, 66 irreducible k-points): 5 s on 4 vCPUs (Intel Xeon).", "BoltzTraP2, band interpolation and search for valleys (20 atoms, 20 bands, 66 irreducible k-points): 3 s on 4 vCPUs (Intel Xeon).", "Together these used 6.8 vCPU-hours."]}}